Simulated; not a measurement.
{"series": "Ions by the loss of OtBu from MCl4(OtBu), in the gas", "what_changes": "the central atom, M", "about": "These values are gathered from the members' own records, and the series may have further members that aren't given here. A pair of members is compared in the methods that have both. The methods disagree on it if two put it in opposite orders, each by more than any stated margin, and it's otherwise too close to tell if one is within that margin. Signs are counted likewise. A percentage is null where the mean size is within the margin. Agreement between methods doesn't show that they're right.", "quantities": [{"quantity": "the threshold at 0 K of dissociative attachment, with the electron on what is lost, in eV", "methods_and_checks": ["A threshold is the least energy that an electron has to bring for the parts at rest, with no barrier or resonance calculated, and a negative one means that the step gives out energy. Single points in PySCF, in a triple-zeta basis with diffuse functions (quadruple zeta for CCSD(T)), on ωB97X-D3(BJ) structures, with a shared spin–orbit shift and, unless the value is vertical, zero-point energy. A member may never have been made. Each ion has the lowest form that any start reached. Other isomers weren't searched for, and may lie lower. Thresholds of attachment aren't checked against measurements."], "members": [{"member": "e⁻ + NbCl4(OtBu) → NbCl4 + OtBu⁻", "ωB97M-V": 1.57, "PBE0-D3(BJ)": 1.68, "r²SCAN-D4": 1.76, "B2GP-PLYP-D3(BJ)": 1.9}, {"member": "e⁻ + TaCl4(OtBu) → TaCl4 + OtBu⁻", "ωB97M-V": 2.43, "PBE0-D3(BJ)": 2.51, "r²SCAN-D4": 2.52, "B2GP-PLYP-D3(BJ)": 2.72}, {"member": "e⁻ + MoCl4(OtBu) → MoCl4 + OtBu⁻", "ωB97M-V": 0.64, "PBE0-D3(BJ)": 0.74, "r²SCAN-D4": 0.8, "B2GP-PLYP-D3(BJ)": 1.0}], "agreement": {"margin": 0.05, "all methods": {"on_each_member's_sign": {"agree": 3, "disagree": 0}, "on_each_pair's_order": {"agree": 3, "disagree": 0}}, "PBE0-D3(BJ) against ωB97M-V": {"on_each_member's_sign": {"agree": 3, "disagree": 0}, "on_each_pair's_order": {"agree": 3, "disagree": 0}, "mean_difference": 0.0967, "mean_absolute_difference_as_percent_of_the_mean_size": 6.2, "mean_absolute_difference_in_changes_between_members_as_percent_of_their_mean_size": 1.7}, "r²SCAN-D4 against ωB97M-V": {"on_each_member's_sign": {"agree": 3, "disagree": 0}, "on_each_pair's_order": {"agree": 3, "disagree": 0}, "mean_difference": 0.147, "mean_absolute_difference_as_percent_of_the_mean_size": 9.5, "mean_absolute_difference_in_changes_between_members_as_percent_of_their_mean_size": 5.6}, "B2GP-PLYP-D3(BJ) against ωB97M-V": {"on_each_member's_sign": {"agree": 3, "disagree": 0}, "on_each_pair's_order": {"agree": 3, "disagree": 0}, "mean_difference": 0.327, "mean_absolute_difference_as_percent_of_the_mean_size": 21.1, "mean_absolute_difference_in_changes_between_members_as_percent_of_their_mean_size": 3.9}}}, {"quantity": "the threshold at 0 K of dissociative ionisation, in eV", "methods_and_checks": ["A threshold is the least energy that an electron has to bring for the parts at rest, with no barrier or resonance calculated, and a negative one means that the step gives out energy. Single points in PySCF, in a triple-zeta basis with diffuse functions (quadruple zeta for CCSD(T)), on ωB97X-D3(BJ) structures, with a shared spin–orbit shift and, unless the value is vertical, zero-point energy. A member may never have been made. Each ion has the lowest form that any start reached. Other isomers weren't searched for, and may lie lower. The check that follows covers only the members that are marked as within it. On 16 measured thresholds of dissociative ionisation (of halomethanes, three hydrides and three carbonyls), ωB97M-V is off by a mean of 0.25 eV (2.1%), which passes the limit of 3% that was set beforehand, as do its trends."], "members": [{"member": "e⁻ + NbCl4(OtBu) → NbCl4⁺ + OtBu + 2 e⁻", "ωB97M-V": 11.27, "PBE0-D3(BJ)": 11.11, "r²SCAN-D4": 11.05, "B2GP-PLYP-D3(BJ)": 11.35}, {"member": "e⁻ + TaCl4(OtBu) → TaCl4⁺ + OtBu + 2 e⁻", "ωB97M-V": 11.47, "PBE0-D3(BJ)": 11.3, "r²SCAN-D4": 11.25, "B2GP-PLYP-D3(BJ)": 11.57}, {"member": "e⁻ + MoCl4(OtBu) → MoCl4⁺ + OtBu + 2 e⁻", "ωB97M-V": 11.39, "PBE0-D3(BJ)": 11.2, "r²SCAN-D4": 11.12, "B2GP-PLYP-D3(BJ)": 11.43}], "agreement": {"margin": 0.05, "all methods": {"on_each_member's_sign": {"agree": 3, "disagree": 0}, "on_each_pair's_order": {"agree": 3, "disagree": 0}}, "PBE0-D3(BJ) against ωB97M-V": {"on_each_member's_sign": {"agree": 3, "disagree": 0}, "on_each_pair's_order": {"agree": 3, "disagree": 0}, "mean_difference": -0.173, "mean_absolute_difference_as_percent_of_the_mean_size": 1.5, "mean_absolute_difference_in_changes_between_members_as_percent_of_their_mean_size": 15.0}, "r²SCAN-D4 against ωB97M-V": {"on_each_member's_sign": {"agree": 3, "disagree": 0}, "on_each_pair's_order": {"agree": 3, "disagree": 0}, "mean_difference": -0.237, "mean_absolute_difference_as_percent_of_the_mean_size": 2.1, "mean_absolute_difference_in_changes_between_members_as_percent_of_their_mean_size": 25.0}, "B2GP-PLYP-D3(BJ) against ωB97M-V": {"on_each_member's_sign": {"agree": 3, "disagree": 0}, "on_each_pair's_order": {"agree": 3, "disagree": 0}, "mean_difference": 0.0733, "mean_absolute_difference_as_percent_of_the_mean_size": 0.6, "mean_absolute_difference_in_changes_between_members_as_percent_of_their_mean_size": 30.0}}}, {"quantity": "the threshold at 0 K of dissociative attachment, with the electron on what remains, in eV", "methods_and_checks": ["A threshold is the least energy that an electron has to bring for the parts at rest, with no barrier or resonance calculated, and a negative one means that the step gives out energy. Single points in PySCF, in a triple-zeta basis with diffuse functions (quadruple zeta for CCSD(T)), on ωB97X-D3(BJ) structures, with a shared spin–orbit shift and, unless the value is vertical, zero-point energy. A member may never have been made. Each ion has the lowest form that any start reached. Other isomers weren't searched for, and may lie lower. Thresholds of attachment aren't checked against measurements."], "members": [{"member": "e⁻ + NbCl4(OtBu) → NbCl4⁻ + OtBu", "ωB97M-V": 0.65, "PBE0-D3(BJ)": 0.79, "r²SCAN-D4": 1.04, "B2GP-PLYP-D3(BJ)": 1.23}, {"member": "e⁻ + TaCl4(OtBu) → TaCl4⁻ + OtBu", "note": "The singlet of TaCl4⁻ lies too close to its triplet to be sure of its spin.", "ωB97M-V": 2.29, "PBE0-D3(BJ)": 2.38, "r²SCAN-D4": 2.53, "B2GP-PLYP-D3(BJ)": 2.8}, {"member": "e⁻ + MoCl4(OtBu) → MoCl4⁻ + OtBu", "ωB97M-V": -0.51, "PBE0-D3(BJ)": -0.3, "r²SCAN-D4": 0.0, "B2GP-PLYP-D3(BJ)": 0.16}], "agreement": {"margin": 0.05, "all methods": {"on_each_member's_sign": {"agree": 2, "disagree": 1}, "on_each_pair's_order": {"agree": 3, "disagree": 0}}, "PBE0-D3(BJ) against ωB97M-V": {"on_each_member's_sign": {"agree": 3, "disagree": 0}, "on_each_pair's_order": {"agree": 3, "disagree": 0}, "mean_difference": 0.147, "mean_absolute_difference_as_percent_of_the_mean_size": 12.8, "mean_absolute_difference_in_changes_between_members_as_percent_of_their_mean_size": 4.3}, "r²SCAN-D4 against ωB97M-V": {"on_each_member's_sign": {"agree": 2, "disagree": 0, "too_close_to_tell": 1}, "on_each_pair's_order": {"agree": 3, "disagree": 0}, "mean_difference": 0.38, "mean_absolute_difference_as_percent_of_the_mean_size": 33.0, "mean_absolute_difference_in_changes_between_members_as_percent_of_their_mean_size": 9.6}, "B2GP-PLYP-D3(BJ) against ωB97M-V": {"on_each_member's_sign": {"agree": 2, "disagree": 1}, "on_each_pair's_order": {"agree": 3, "disagree": 0}, "mean_difference": 0.587, "mean_absolute_difference_as_percent_of_the_mean_size": 51.0, "mean_absolute_difference_in_changes_between_members_as_percent_of_their_mean_size": 5.7}}}]}